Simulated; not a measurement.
{"property": "migration barrier of a dopant or an impurity", "host": "Si", "host_structure": "diamond-cubic", "guest": "W", "defect": "interstitial W", "charge": 0, "unpaired_electrons": 0, "choice_of_charge": "A rough first look in r²SCAN tried the charges +2, +1 and 0. This one was taken as the lowest of those over part of the gap. It needn't be the stable one at a given Fermi level.", "definition": "The highest point of the lowest path that was found on which the guest can travel without end in at least one direction, counted from the defect's lowest form (a form is a relaxed local minimum), at a fixed charge and spin. As for diffusion in equilibrium, the path needn't pass through that form, though a guest that starts there has to get out of it first. The guest may take a host atom's site while that atom stays beside it (within 3.3 Å for the lowest form, unless the path has a lower one, and about 4.7 Å on the way, or 0.3 Å more in the larger cell). It leaves out the energy to form the defect, and any trapping at others.", "method": "Plane-wave PAW DFT in our DFT code, on the host's r²SCAN lattice, with the supercell fixed and all atoms free. Forms were relaxed from many starts and joined by climbing-image elastic bands, in r²SCAN at 420 eV, in 64 sites with 2×2×2 k-points. The search then went on from its low forms and hops in 216 sites with one mean-value k-point. In all it took 115 relaxations and 64 bands in r²SCAN. r²SCAN's barrier is from single points on the deciding structures, at 520 eV with 2×2×2 k-points. This spin's search had no spin polarisation, but single points showed that the saddle that is highest as a closed shell is lower once opposite spins may part. So the path's hops were relaxed again with spin polarisation and no net moment (broken symmetry), from the highest down, until the one that sets the barrier had been. Each kept its ends fixed, and began from the triplet's moments with those on one side reversed. Such a state mixes the singlet with higher spins, and the barrier has no spin projection. The HSE06 runs that are listed aren't used. There is no zero-point, thermal, spin–orbit or added dispersion term.", "known_errors": "Against measured barriers of interstitials, r²SCAN missed 13 in covalent semiconductors, mostly silicon, by 0.11 eV on average (at worst 0.75 too low); 5 of H, Li and He in TiO₂, SnO₂ and In₂O₃ by 0.42 eV on average (at worst 1.15 too low); and 10 loosely measured ones, most in nitrides, by 0.43 eV on average (at worst 1.15 too low). HSE06 did about as well. None was of a halogen or in HfO₂, ZrO₂ or Al₂O₃, and a measured barrier can include trapping or be along a harder direction. The search can miss a lower form or path. A second one, with other random starts and twice the effort, moved 3 of 97 barriers by over 0.1 eV. VASP, on the same structures, came within 0.02 eV of 18 r²SCAN barriers of closed-shell defects in hosts with a gap, on average, and 0.11 at worst. None of those checks was of a broken-symmetry barrier, which needn't be nearer the truth than the closed shell's.", "doubts": ["Some of these results are doubtful; see the notes after them."], "migration_barrier_eV": {"r2SCAN": 2.47, "HSE06": null}, "r2SCAN_barrier_is_for_travel": "at least along [0 1 1], and perhaps in more directions, which were calculated only with closed shells", "why_null": {"HSE06": "HSE06 was run only as a closed shell, which in r²SCAN isn't the lowest electronic state at one or more of this path's saddles."}, "directions": null, "path": {"about": "Structures and energies here are r²SCAN's as relaxed, before the final single points, and energies count from form A. A letter stands for all of a form's copies by symmetry, and a hop may be taken either way. Up to five of the lowest forms are listed, with those on the path. Other atoms than those named may lie well off their sites. A hop with an expectation of S² was relaxed with spin polarisation, but for its ends, which keep the closed shell's structures, so that their energies are upper bounds. The forms and any other hops are closed shells. Apart from form A they may be too high for that reason, and so can't be ranked against the spin-polarised hops. Those that are likeliest to be are null. The record's other entries that were calculated only with closed shells, such as its directions, are null.", "forms": {"A": {"r2SCAN_energy_eV": 0.0, "is": "W between the sites. Nearest to the guest are 4 Si at 2.43 to 2.45 Å and 6 Si at 2.75 Å."}, "B": {"r2SCAN_energy_eV": 2.27, "is": "W on a site of Si, with a displaced Si atom 2.3 Å from it. Nearest to the guest are 5 Si at 2.28 to 2.45 Å."}, "C": {"r2SCAN_energy_eV": 2.51, "is": "W on a site of Si, with a displaced Si atom 2.5 Å from it. Nearest to the guest are 5 Si at 2.42 to 2.47 Å."}, "D": {"r2SCAN_energy_eV": null, "is": "W between the sites. Nearest to the guest are 6 Si at 2.36 to 2.46 Å."}}, "hops": [{"hop": 1, "between": ["A", "A"], "largest_moves": "W by 2.4 Å", "r2SCAN_energies_along_it_eV": [0.0, 1.47, 2.45, 2.25, 0.52, 0.01], "is_the_highest": true, "its_moments_or_occupations_change_on_the_way": true, "expectation_of_S_squared_at_its_saddle": 0.99}], "a_sequence_of_hops_that_repeats": [1], "at_the_highest_saddle": "Nearest to the guest are 6 Si at 2.39 to 2.46 Å."}, "other_spins_with_energies_over_this_lowest_form": [{"unpaired_electrons": 2, "lowest_form_eV": {"r2SCAN": 0.55}, "top_of_its_path_eV": {"r2SCAN": 2.33}}, {"unpaired_electrons": 4, "lowest_form_eV": {"r2SCAN_in_the_smaller_cell": 1.04}, "top_of_its_path_eV": {"r2SCAN_in_the_smaller_cell": 2.49}}], "r2SCAN_as_relaxed_by_sites_in_the_supercell_eV": {"216": 2.45}, "structures": {"about": "The cells are the host's r²SCAN ones. The atoms are those within 4.5 Å of the guest, in Å from it, as r²SCAN relaxed them. The saddle needn't lie beside the lowest form.", "space_group": "Fd-3m (227)", "conventional_cell_ang": [[5.444, 0.0, 0.0], [0.0, 5.444, 0.0], [0.0, 0.0, 5.444]], "supercell_ang": [[0.0, -16.332, 0.0], [-16.332, 0.0, 0.0], [0.0, 0.0, -16.332]], "lowest_form": ["W 0.00 0.00 0.00", "Si -1.40 1.40 -1.40", "Si 1.41 1.40 1.41", "Si 1.41 -1.41 -1.40", "Si -1.41 -1.41 1.41", "Si -2.75 0.00 0.01", "Si 0.01 0.00 -2.75", "Si 0.00 2.75 0.00", "Si 0.00 -2.75 0.00", "Si 0.00 0.00 2.75", "Si 2.75 0.00 0.00"], "highest_saddle": ["W 0.00 0.00 0.00", "Si 0.69 -0.64 2.19", "Si -0.70 0.65 -2.19", "Si -0.79 -2.23 0.62", "Si 0.78 2.24 -0.61", "Si -2.25 -0.76 -0.63", "Si 2.25 0.77 0.64", "Si 2.02 -2.02 -2.01", "Si -2.02 2.02 2.02", "Si 0.68 -3.47 -0.71", "Si 3.47 -0.68 -0.71", "Si 0.70 -0.71 -3.47", "Si -0.69 3.48 0.72", "Si -3.48 0.69 0.71", "Si -0.71 0.71 3.48"]}, "notes_on_the_results": {"doubts": ["The path was chosen, and its forms were relaxed, as closed shells. Only its highest hops were then relaxed with spin polarisation, so another path could be lower.", "At the saddle of hop 1 the triplet is lower still, by 0.14 eV, so the defect may change its spin there.", "Yamaguchi's spin projection, with the triplet's ⟨S²⟩ of 2.16, would put the pure singlet at the saddle of hop 1 at roughly 2.6 eV. So the barrier may be too low.", "If the spin changes on the way, to 2 unpaired electrons, the barrier in r²SCAN could be as low as 2.33 eV. The crossing between the spins wasn't calculated."]}, "warnings_in_any_run_including_those_set_aside": {"cutoff_below_recommended": "The cutoff of 420 eV is below the recommended 500 eV.", "changed_orbitals": "An atom's p, d or f electrons moved to other orbitals or atoms between two SCF runs.", "neb_electronic_states": "The barrier may be based on energies from two different electronic states.", "neb_end_point": "The last end point has a residual force of 0.154 eV/Å, so the barrier from this end point is underestimated.", "lost_moment": "An atom or the cell lost its initial magnetic moment.", "changed_spin": "The magnetic moment of an atom or the cell changed by 0.2 Bohr magnetons between two SCF runs."}, "run_times": ["a first look at one charge, with several r²SCAN relaxations side by side, in our DFT code (65 atoms): 516 s on 16 vCPUs (AMD EPYC).", "a stretch of the search, which is many r²SCAN relaxations and elastic bands, in our DFT code, 7 runs (65 to 217 atoms): 538 to 6,524 s each on 16 vCPUs (AMD EPYC).", "r²SCAN single point, in our DFT code, 12 runs (65 atoms): 18 to 297 s each on 16 vCPUs (AMD EPYC, Intel Xeon).", "r²SCAN single point, at the higher cutoff and on the finer mesh, in our DFT code, 4 runs (217 atoms): 157 to 392 s each on 16 vCPUs (AMD EPYC).", "relaxations in r²SCAN and then in HSE06, in our DFT code, 2 runs (65 atoms): 133 to 310 s each on 16 vCPUs (AMD EPYC).", "elastic bands in r²SCAN and then in HSE06, with their ends' relaxations, in our DFT code, 2 runs (65 atoms): 967 to 1,208 s each on 16 vCPUs (AMD EPYC).", "HSE06 single point, in our DFT code, 2 runs (65 atoms): 95 to 182 s each on 16 vCPUs (AMD EPYC).", "r²SCAN single points that test a closed shell against spin-polarised states, in our DFT code (217 atoms): 613 s on 16 vCPUs (AMD EPYC).", "r²SCAN elastic band with opposite spins free to part, with its single points, in our DFT code, with no result as it ran out of memory (217 atoms): 2,578 s on 16 vCPUs (Intel Xeon).", "r²SCAN elastic band with opposite spins free to part, with its single points, in our DFT code (217 atoms): 3,723 s on 60 vCPUs (Intel Xeon).", "r²SCAN and HSE06 single points that test a closed shell against spin-polarised states, in our DFT code, 2 runs (65 atoms): 616 to 689 s each on 16 vCPUs (AMD EPYC).", "elastic bands in r²SCAN and then in HSE06, with their ends' relaxations, in our DFT code (65 atoms): 1,677 s on 32 vCPUs (AMD EPYC)."]}